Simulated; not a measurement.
{"material": "amorphous SiO₂/largely crystalline HfO₂ with an oxide layer of 50% Na and 50% Tc, at 10.9×10¹⁴ cations/cm²", "family": "thinner and thicker dipole layers between amorphous silica and largely crystalline hafnia", "design": {"dopant": "Na", "codopant": "Tc", "share": 50, "cations": 12}, "added_cations_1e14_per_cm2": {"Na": 5.44, "Tc": 5.44}, "method": "Learned potentials made this structure. NEP89 quenched the two films, and PET-MAD relaxed them, and then, with every mass set to 25 u, melted the middle of the stack at 5000 K, held it at 3200 K for 4.5 ps, cooled it to 1400 K in 9 ps and then to 100 K, and relaxed it. r²SCAN at 500 eV (PAW, Γ point, dipole correction) then relaxed it for up to 12 steps, towards 0.12 eV/Å. Atoms tagged 0 stayed where the potentials put them, and those tagged 2 moved as one body. The undoped stacks' and crystalline oxides' values were calculated beforehand in the DFT code, with the same PAW files. A threshold shift is the vacuum step of a blank, which is the same stack with a layer of HfO₂, less this stack's. In trials with Tc alone, at eight cations a cell, no chain of bonds joined the silica to the hafnia in 8 of 11 cells. The shift of such a cell is that of two separate faces with the oxide between them, and not of a bonded gate stack. The blank's layer has as many cations as this one. What HSE06 adds to the blank is taken from a blank with eight. No cell was tested for whether bonds still join the silica to the hafnia.", "check_against_measurements": "At this dose the method failed its check. With La, Al and Y, mean shifts from the blank were 0.37 V off, where predicting no shift gives 0.29, though the three came out in the measured order. From the stack with no layer, which wasn't the check's zero, they were 0.20 V off. The measured values were interpolated or scaled from other doses, and the other elements and quantities are unchecked at this one. No measured shift was compared for Na. No measured shift was compared for Tc.", "limits": "There is no silicon channel, gate metal or fixed charge, and the layer was put at the interface by hand. The potentials have no explicit long-range electrostatics. PET-MAD's energies favour large dipoles more than r²SCAN's do, so it probably exaggerates differences between layers. The slab's free faces can set its gap. The melt's height is fixed by an assumed volume for each oxide, which the added thickness mostly repeats.", "note": "This is one small glass. Its step scatters from glass to glass by 0.6 to 1.2 V, depending on the layer, so only the mean of many is a prediction. A state's shares are as the DFT code divides it among the atoms, and another division would give other shares.", "zero_of_the_shifts": "The blank only adds HfO₂ to HfO₂, which should shift nothing, yet its vacuum step lies 0.41 ± 0.05 V from that of the stack with no layer, for an unknown cause. So the zero of these shifts is unsure by about that much, and those from the blank were mostly more negative than the measured ones.", "r2SCAN": {"vacuum_step_hafnia_less_silica_eV": 0.889, "slab_gap_eV": 1.323, "highest_filled_state_shares": {"O": 0.95, "Si": 0.0, "Hf": 0.05, "Na": 0.0, "Tc": 0.0}, "lowest_empty_state_shares": {"O": 0.47, "Si": 0.0, "Hf": 0.02, "Na": 0.01, "Tc": 0.5}, "threshold_shift_V": -2.001, "largest_force_left_eV_per_angstrom": 0.08, "dopants": {"Na": {"effective_coordination_number": 4.3, "oxygen_bond_angstrom": 2.355, "share_of_its_oxygens_on_Si": 0.08, "share_of_its_oxygens_on_Hf": 0.52}, "Tc": {"effective_coordination_number": 3.98, "oxygen_bond_angstrom": 1.72, "share_of_its_oxygens_on_Si": 0.0, "share_of_its_oxygens_on_Hf": 0.25}}, "Si_O_Si_bridges": 48, "oxygens_on_one_Si": 0, "O_O_bonds": 0}, "structure_from_the_learned_potentials": {"cell_angstrom": [10.5, 10.5, 32.0], "elements": "O O O Si O Si Si Si O O O O O O Si O Si Si O O O O O O Si O Si O O Si Si Si O Si O O O Si Si O O O O O O O O Si O O O Si O Si O O O O O O Si O Si O Si O Si O Si O Si O O O O O O O Hf O O O O O O Hf Hf Hf O Hf O Hf O O Hf O O O O O O O O O O Hf O O Hf O O O O Hf O Hf Hf O O O O Hf O Hf O O Hf O O O Hf Hf O O Hf Hf Hf Hf O Hf Hf O O Hf Na Na O O Na O O O O Tc Na Tc Tc O O O O O O O Na Tc O O Tc O O O O O O O O O Na Tc", "tags": "101000111111111001111000110001010101111100111011101011100000001001110000112112112122122211111222121211211222112211112222212112211111212222212221111111111111111111111111111111111111", "positions_angstrom": [[5.721, 7.854, 11.375], [4.009, 0.845, 5.704], [1.18, 1.502, 12.106], [4.506, 9.771, 5.818], [3.148, 3.468, 6.171], [2.521, 4.906, 6.767], [3.266, 4.957, 9.708], [9.095, 2.961, 9.209], [5.397, 10.351, 12.282], [9.818, 5.66, 10.889], [9.269, 2.463, 12.472], [10.318, 9.152, 12.189], [1.868, 5.542, 10.22], [8.417, 7.271, 12.282], [5.283, 1.475, 12.092], [4.399, 2.02, 8.064], [7.486, 9.611, 6.01], [3.971, 2.011, 9.622], [3.711, 1.549, 12.646], [2.98, 0.828, 10.194], [7.718, 9.705, 11.742], [7.993, 0.663, 5.869], [10.472, 0.589, 6.253], [8.596, 8.468, 5.596], [6.204, 9.397, 11.26], [7.206, 5.978, 10.298], [9.773, 7.464, 6.152], [3.448, 8.718, 5.107], [9.188, 4.302, 8.281], [2.538, 0.72, 11.758], [3.411, 1.947, 6.766], [8.314, 5.871, 11.474], [0.634, 7.739, 5.262], [0.207, 2.733, 11.732], [2.069, 1.305, 7.424], [2.369, 9.606, 12.112], [1.273, 6.946, 12.286], [8.914, 8.651, 11.58], [0.848, 5.587, 11.457], [7.884, 3.008, 10.309], [2.666, 6.396, 6.059], [0.243, 10.16, 8.649], [9.081, 8.471, 9.97], [3.238, 3.384, 10.044], [0.887, 4.144, 12.236], [9.349, 5.873, 6.079], [5.904, 9.848, 9.74], [1.223, 8.478, 11.699], [1.152, 8.26, 10.075], [8.902, 1.745, 8.147], [5.296, 1.903, 10.537], [9.834, 4.478, 6.792], [4.546, 5.668, 10.406], [7.842, 3.068, 11.946], [10.444, 2.775, 10.121], [1.863, 9.152, 6.948], [10.144, 7.732, 7.728], [6.03, 9.548, 5.237], [9.42, 3.087, 5.987], [0.948, 4.583, 6.941], [9.185, 1.55, 6.547], [3.348, 5.159, 8.125], [5.765, 6.698, 10.203], [7.209, 9.273, 7.573], [2.166, 7.961, 5.833], [6.575, 2.296, 12.643], [10.416, 8.623, 9.057], [7.839, 4.63, 12.406], [1.078, 0.036, 7.309], [4.611, 9.432, 7.416], [5.838, 8.989, 8.371], [5.655, 7.423, 8.759], [4.382, 2.347, 21.568], [0.965, 8.648, 15.103], [1.675, 4.266, 26.84], [0.758, 0.843, 23.163], [5.831, 7.782, 23.259], [4.114, 0.757, 26.89], [7.548, 2.038, 19.471], [0.552, 4.399, 23.083], [1.71, 2.519, 24.884], [6.215, 9.206, 21.15], [1.674, 0.766, 26.837], [6.926, 7.76, 26.841], [8.344, 4.101, 22.856], [5.551, 4.26, 25.367], [0.303, 4.262, 25.365], [8.22, 6.009, 26.465], [9.398, 2.523, 20.846], [4.898, 4.204, 21.001], [9.19, 4.712, 18.872], [1.853, 6.133, 22.832], [1.04, 3.678, 20.027], [4.116, 4.259, 26.891], [5.551, 0.758, 25.368], [9.364, 0.762, 26.893], [8.28, 7.711, 22.971], [1.712, 9.51, 24.883], [3.804, 7.179, 14.02], [9.367, 4.261, 26.89], [3.037, 4.97, 21.64], [0.475, 7.655, 23.127], [9.683, 2.514, 25.075], [6.791, 3.505, 20.592], [8.611, 5.997, 21.242], [8.218, 9.509, 26.466], [9.688, 9.514, 25.077], [4.435, 2.509, 25.077], [7.311, 9.558, 22.81], [5.731, 6.117, 21.258], [6.961, 6.011, 24.882], [9.686, 6.011, 25.071], [7.257, 1.082, 21.228], [4.595, 7.919, 21.485], [3.18, 7.55, 22.788], [7.044, 2.508, 22.787], [8.217, 2.511, 26.468], [4.436, 9.508, 25.075], [6.962, 9.505, 24.884], [6.926, 4.263, 26.838], [1.676, 7.76, 26.834], [5.138, 0.573, 21.032], [1.712, 6.008, 24.878], [9.739, 7.64, 21.552], [1.173, 5.716, 18.032], [4.436, 6.008, 25.074], [0.3, 0.764, 25.367], [5.778, 0.667, 23.181], [9.155, 9.558, 21.562], [5.779, 4.212, 23.154], [9.801, 0.857, 21.972], [9.843, 4.417, 21.498], [9.368, 7.759, 26.887], [8.413, 0.928, 23.363], [0.303, 7.76, 25.362], [5.554, 7.758, 25.368], [2.967, 6.008, 26.463], [2.966, 2.51, 26.466], [4.116, 7.758, 26.891], [7.094, 5.997, 22.747], [2.968, 9.507, 26.465], [6.96, 2.509, 24.885], [6.923, 0.759, 26.838], [2.483, 5.59, 19.689], [8.952, 2.029, 15.907], [4.78, 7.949, 18.074], [9.745, 8.072, 19.368], [9.035, 9.282, 16.779], [4.194, 9.372, 14.031], [7.196, 2.016, 17.352], [8.319, 10.483, 19.087], [9.198, 6.629, 16.879], [0.219, 0.87, 15.3], [3.346, 5.95, 15.134], [2.462, 2.577, 22.829], [5.642, 1.159, 16.884], [8.576, 8.931, 18.366], [3.971, 4.413, 19.271], [5.922, 1.058, 15.198], [10.035, 4.061, 16.338], [1.872, 2.139, 17.97], [1.666, 5.751, 15.152], [3.706, 9.767, 21.14], [4.284, 2.154, 16.974], [3.08, 2.41, 14.949], [1.286, 10.131, 15.851], [0.881, 0.8, 20.229], [3.53, 7.204, 19.85], [10.036, 5.306, 17.5], [9.694, 2.077, 18.309], [0.734, 6.139, 21.004], [4.039, 4.441, 14.683], [2.891, 0.121, 15.369], [5.701, 1.227, 19.188], [3.873, 6.409, 16.706], [5.273, 10.022, 17.243], [7.111, 8.08, 18.363], [1.195, 9.965, 17.543], [2.23, 9.619, 22.813], [0.704, 2.153, 19.165]]}, "structure_after_r2SCAN": {"cell_angstrom": [10.5, 10.5, 32.0], "elements": "O O O Si O Si Si Si O O O O O O Si O Si Si O O O O O O Si O Si O O Si Si Si O Si O O O Si Si O O O O O O O O Si O O O Si O Si O O O O O O Si O Si O Si O Si O Si O Si O O O O O O O Hf O O O O O O Hf Hf Hf O Hf O Hf O O Hf O O O O O O O O O O Hf O O Hf O O O O Hf O Hf Hf O O O O Hf O Hf O O Hf O O O Hf Hf O O Hf Hf Hf Hf O Hf Hf O O Hf Na Na O O Na O O O O Tc Na Tc Tc O O O O O O O Na Tc O O Tc O O O O O O O O O Na Tc", "tags": "101000111111111001111000110001010101111100111011101011100000001001110000112112112122122211111222121211211222112211112222212112211111212222212221111111111111111111111111111111111111", "positions_angstrom": [[5.704, 7.857, 11.372], [4.009, 0.845, 5.704], [1.176, 1.476, 12.078], [4.506, 9.771, 5.818], [3.148, 3.468, 6.171], [2.521, 4.906, 6.767], [3.255, 4.952, 9.709], [9.094, 2.961, 9.212], [5.377, 10.346, 12.287], [9.796, 5.635, 10.883], [9.274, 2.458, 12.449], [10.307, 9.156, 12.13], [1.836, 5.506, 10.186], [8.409, 7.271, 12.27], [5.28, 1.472, 12.112], [4.399, 2.02, 8.064], [7.486, 9.611, 6.01], [3.99, 2.002, 9.634], [3.7, 1.578, 12.591], [2.989, 0.823, 10.173], [7.697, 9.701, 11.731], [7.993, 0.663, 5.869], [10.472, 0.589, 6.253], [8.596, 8.468, 5.596], [6.177, 9.399, 11.263], [7.186, 5.973, 10.306], [9.773, 7.464, 6.152], [3.448, 8.718, 5.107], [9.188, 4.302, 8.281], [2.546, 0.698, 11.745], [3.411, 1.947, 6.766], [8.301, 5.867, 11.478], [0.634, 7.739, 5.262], [0.215, 2.714, 11.716], [2.069, 1.305, 7.424], [2.364, 9.587, 12.033], [1.266, 6.925, 12.244], [8.896, 8.651, 11.563], [0.831, 5.567, 11.439], [7.883, 3.018, 10.303], [2.666, 6.396, 6.059], [0.243, 10.16, 8.649], [9.053, 8.471, 9.948], [3.262, 3.382, 10.04], [0.891, 4.124, 12.212], [9.349, 5.873, 6.079], [5.891, 9.846, 9.736], [1.217, 8.464, 11.683], [1.137, 8.23, 10.05], [8.902, 1.745, 8.147], [5.317, 1.888, 10.542], [9.834, 4.478, 6.792], [4.518, 5.686, 10.404], [7.846, 3.067, 11.944], [10.446, 2.761, 10.103], [1.863, 9.152, 6.948], [10.144, 7.732, 7.728], [6.03, 9.548, 5.237], [9.42, 3.087, 5.987], [0.948, 4.583, 6.941], [9.185, 1.55, 6.547], [3.348, 5.159, 8.125], [5.75, 6.702, 10.21], [7.209, 9.273, 7.573], [2.166, 7.961, 5.833], [6.589, 2.285, 12.641], [10.402, 8.623, 9.061], [7.831, 4.626, 12.409], [1.078, 0.036, 7.309], [4.611, 9.432, 7.416], [5.838, 8.989, 8.371], [5.655, 7.423, 8.759], [4.506, 2.094, 21.474], [0.881, 8.498, 14.634], [1.34, 3.906, 26.705], [0.333, 0.53, 22.955], [5.519, 7.429, 23.105], [3.779, 0.397, 26.755], [7.27, 1.83, 19.194], [0.196, 4.06, 22.92], [1.375, 2.159, 24.748], [5.948, 8.907, 20.999], [1.339, 0.406, 26.701], [6.592, 7.4, 26.706], [7.943, 3.586, 22.501], [5.217, 3.9, 25.232], [-0.032, 3.902, 25.23], [7.885, 5.649, 26.33], [9.132, 2.218, 20.482], [4.65, 3.97, 20.684], [8.938, 4.566, 18.554], [1.544, 5.774, 22.695], [0.731, 3.389, 19.817], [3.782, 3.899, 26.756], [5.216, 0.398, 25.233], [9.03, 0.402, 26.757], [7.98, 7.353, 22.867], [1.377, 9.15, 24.747], [3.802, 7.222, 14.043], [9.032, 3.901, 26.755], [2.744, 4.624, 21.473], [0.164, 7.296, 22.995], [9.348, 2.154, 24.94], [6.418, 3.419, 19.844], [8.308, 5.661, 21.136], [7.883, 9.149, 26.331], [9.353, 9.154, 24.942], [4.1, 2.149, 24.942], [7.012, 9.174, 22.728], [5.443, 5.825, 21.088], [6.627, 5.651, 24.746], [9.351, 5.651, 24.936], [6.964, 0.986, 21.004], [4.27, 7.617, 21.364], [2.85, 7.217, 22.636], [6.475, 2.127, 22.695], [7.882, 2.151, 26.332], [4.102, 9.148, 24.939], [6.628, 9.145, 24.748], [6.591, 3.903, 26.702], [1.341, 7.4, 26.699], [4.928, 0.208, 20.782], [1.378, 5.648, 24.743], [9.422, 7.314, 21.441], [0.939, 5.551, 17.805], [4.102, 5.648, 24.939], [-0.034, 0.404, 25.232], [5.436, 0.24, 23.02], [8.826, 9.233, 21.436], [5.459, 3.958, 23.021], [9.339, 0.592, 21.803], [9.523, 4.068, 21.321], [9.033, 7.399, 26.752], [7.988, 0.534, 23.204], [-0.031, 7.4, 25.227], [5.22, 7.398, 25.232], [2.633, 5.648, 26.328], [2.632, 2.15, 26.331], [3.782, 7.398, 26.756], [6.771, 5.646, 22.61], [2.633, 9.147, 26.33], [6.625, 2.149, 24.749], [6.589, 0.399, 26.702], [2.134, 5.312, 19.549], [8.714, 1.898, 15.73], [4.414, 7.852, 18.002], [9.381, 7.726, 19.23], [8.972, 9.029, 16.687], [4.462, 9.375, 14.383], [6.865, 1.72, 17.084], [8.056, 10.179, 18.955], [9.021, 6.414, 16.507], [-0.097, 0.561, 15.286], [3.315, 5.874, 15.004], [2.231, 2.216, 22.7], [5.251, 0.971, 16.708], [8.309, 8.66, 18.193], [3.56, 4.092, 19.063], [5.436, 1.064, 14.985], [9.917, 3.854, 16.07], [1.44, 1.798, 17.769], [1.646, 5.605, 14.898], [3.423, 9.488, 20.992], [3.946, 2.0, 16.983], [3.062, 2.418, 14.821], [1.162, 9.914, 15.519], [0.468, 0.475, 19.958], [3.234, 6.897, 19.722], [9.832, 5.119, 17.212], [9.3, 1.849, 18.034], [0.427, 5.827, 20.855], [4.098, 4.432, 14.47], [2.619, 0.14, 14.876], [5.444, 0.792, 18.9], [3.72, 6.202, 16.634], [4.861, 9.791, 16.829], [6.809, 7.885, 18.005], [1.404, 9.514, 17.151], [1.82, 9.281, 22.633], [0.279, 1.872, 18.969]]}, "run_times": ["melt and quench of 2 cells with the learned potential PET-MAD, 64 runs (180 atoms): 3,535 to 6,091 s each on 4 vCPUs (AMD EPYC).", "r²SCAN relaxation, 128 runs (180 atoms): 208 to 1,401 s each on 16 vCPUs (AMD EPYC, Intel Xeon).", "HSE06 single point (180 atoms): 2,008 s on 16 vCPUs (AMD EPYC)."]}